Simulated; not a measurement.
{"material": "amorphous SiO₂/largely crystalline HfO₂ with an oxide layer of 75% Ac and 25% Mg", "family": "dipole layers between amorphous silica and largely crystalline hafnia", "design": {"dopant": "Mg", "codopant": "Ac", "share": 75}, "added_cations_1e14_per_cm2": {"Ac": 5.44, "Mg": 1.81}, "method": "Learned potentials made this structure. NEP89 quenched the two films, and PET-MAD relaxed them, and then, with every mass set to 25 u, melted the middle of the stack at 5000 K, held it at 3200 K for 4.5 ps, cooled it to 1400 K in 9 ps and then to 100 K, and relaxed it. r²SCAN at 500 eV (PAW, Γ point, dipole correction) then relaxed it for up to 12 steps, towards 0.12 eV/Å. Atoms tagged 0 stayed where the potentials put them, and those tagged 2 moved as one body. The undoped stacks' and crystalline oxides' values were calculated beforehand in the DFT code, with the same PAW files. A threshold shift is the vacuum step of a blank, which is the same stack with a layer of HfO₂, less this stack's.", "check_against_measurements": "This method missed its check: for six elements, differences between mean shifts were 0.32 V off, where 0.25 was allowed and predicting no change gives 0.44. That supports a large change's direction, and not its size. The other quantities are unchecked. No measured shift was compared for Ac.", "limits": "There is no silicon channel, gate metal or fixed charge, and the layer was put at the interface by hand. The potentials have no explicit long-range electrostatics. PET-MAD's energies favour large dipoles more than r²SCAN's do, so it probably exaggerates differences between layers. The slab's free faces can set its gap. The melt's height is fixed by an assumed volume for each oxide, which the added thickness mostly repeats.", "note": "This is one small glass. Its step scatters from glass to glass by 0.6 to 1.2 V, depending on the layer, so only the mean of many is a prediction. A state's shares are as the DFT code divides it among the atoms, and another division would give other shares.", "zero_of_the_shifts": "The blank only adds HfO₂ to HfO₂, which should shift nothing, yet its vacuum step lies 0.26 ± 0.05 V from that of the stack with no layer, for an unknown cause. So the zero of these shifts is unsure by about that much, and those from the blank were mostly more negative than the measured ones.", "threshold_shift_of_all_cells_V": {"mean": -0.437, "standard_error": 0.076, "cells": 127, "mean_from_the_stack_with_no_layer": -0.168}, "r2SCAN": {"vacuum_step_hafnia_less_silica_eV": -0.851, "slab_gap_eV": 4.2, "highest_filled_state_shares": {"O": 0.94, "Si": 0.0, "Hf": 0.06, "Ac": 0.0, "Mg": 0.0}, "lowest_empty_state_shares": {"O": 0.65, "Si": 0.06, "Hf": 0.12, "Ac": 0.15, "Mg": 0.03}, "threshold_shift_V": -1.007, "largest_force_left_eV_per_angstrom": 0.081, "dopants": {"Ac": {"effective_coordination_number": 5.47, "oxygen_bond_angstrom": 2.526, "share_of_its_oxygens_on_Si": 0.26, "share_of_its_oxygens_on_Hf": 0.74}, "Mg": {"effective_coordination_number": 3.94, "oxygen_bond_angstrom": 1.985, "share_of_its_oxygens_on_Si": 0.12, "share_of_its_oxygens_on_Hf": 0.88}}, "Si_O_Si_bridges": 45, "oxygens_on_one_Si": 6, "O_O_bonds": 0}, "structure_from_the_learned_potentials": {"cell_angstrom": [10.5, 10.5, 30.0], "elements": "O O Si O Si O O O O O Si Si O O O O O O O Si O O Si O O O O O Si O O O O Si O Si O Si O O Si O O O Si O O O Si O Si Si Si Si Si O O O O O O O O O Si Si Si Si O Si O Si Hf O O O Hf Hf O O O O O O Hf Hf O O O O O O O O O O O O O O O Hf Hf O O Hf Hf O O Hf Hf O O O Hf O O Hf Hf Hf O Hf O O O O O Hf O O Hf Hf O Hf O O O O Hf Hf O O Hf Hf Ac Mg O O O O Ac Ac O Ac Ac O Mg O O O O O Ac", "tags": "0001001101111000001110110011010100000101011001001011111111001111100000001122122121212221211112212222221121111222212211221121211222112111121211121111111111111111111", "positions_angstrom": [[3.497, 2.172, 6.506], [4.709, 10.22, 8.833], [0.591, 2.062, 8.867], [7.458, 2.583, 9.65], [2.102, 1.363, 6.516], [1.678, 7.81, 5.408], [0.824, 2.028, 10.462], [3.056, 3.222, 11.254], [9.574, 1.588, 8.524], [8.669, 0.491, 10.728], [6.87, 4.042, 10.028], [9.459, 5.186, 11.607], [5.594, 4.033, 11.03], [1.025, 2.388, 5.85], [9.637, 4.157, 6.599], [4.038, 8.484, 6.06], [7.383, 0.137, 8.475], [5.687, 0.768, 6.666], [4.843, 7.693, 11.149], [4.075, 4.437, 11.52], [10.296, 5.92, 10.425], [10.448, 8.305, 9.141], [4.555, 0.994, 9.794], [8.034, 4.739, 10.976], [1.365, 6.654, 7.788], [8.922, 6.267, 8.219], [8.395, 7.713, 10.449], [2.362, 7.856, 10.078], [2.509, 8.99, 6.166], [9.36, 9.267, 12.514], [2.26, 10.498, 5.64], [3.098, 0.807, 10.436], [4.19, 7.248, 8.436], [8.236, 1.189, 9.343], [9.948, 6.637, 5.873], [6.011, 10.142, 7.807], [7.526, 5.428, 6.179], [3.823, 7.098, 10.019], [5.747, 3.474, 6.58], [8.356, 3.048, 19.947], [4.978, 2.168, 7.12], [9.141, 6.486, 12.66], [10.237, 3.982, 12.366], [4.911, 2.234, 8.763], [9.001, 5.64, 6.727], [7.064, 8.031, 12.636], [5.216, 6.1, 6.54], [1.629, 1.094, 8.064], [9.885, 2.962, 13.645], [0.963, 3.523, 8.227], [5.43, 8.054, 12.634], [9.513, 7.027, 9.485], [5.652, 0.534, 12.592], [2.213, 1.862, 11.306], [8.532, 7.911, 12.04], [3.606, 5.572, 10.448], [4.875, 9.581, 12.868], [0.491, 2.518, 14.765], [6.573, 4.87, 8.633], [2.074, 9.091, 7.718], [7.208, 0.236, 12.943], [5.629, 0.89, 11.0], [9.459, 1.477, 13.068], [2.003, 1.268, 12.763], [8.669, 0.299, 12.31], [6.244, 4.941, 7.026], [4.938, 7.596, 7.068], [1.471, 7.997, 8.714], [6.199, 8.6, 7.34], [1.042, 6.544, 6.189], [1.518, 5.007, 5.905], [0.704, 3.779, 6.625], [9.929, 9.308, 20.458], [0.666, 7.869, 20.676], [6.319, 6.604, 22.777], [9.819, 4.081, 22.587], [6.476, 3.989, 20.488], [8.069, 5.489, 23.069], [8.065, 9.368, 24.523], [6.136, 10.185, 18.612], [6.319, 4.08, 22.585], [4.547, 4.985, 20.781], [2.819, 6.604, 22.779], [0.366, 2.079, 17.484], [4.568, 5.49, 23.069], [1.067, 0.241, 23.055], [8.072, 6.929, 24.589], [8.025, 10.281, 20.76], [9.818, 1.361, 22.769], [0.773, 7.52, 17.549], [8.01, 4.722, 17.01], [5.179, 2.114, 17.245], [2.83, 0.25, 18.187], [4.566, 9.369, 24.527], [4.569, 6.928, 24.592], [2.683, 5.095, 18.834], [6.316, 9.332, 22.574], [4.567, 4.115, 24.538], [9.819, 6.606, 22.767], [4.566, 1.673, 24.584], [9.819, 9.335, 22.572], [6.319, 8.079, 24.16], [3.778, 5.828, 14.909], [4.745, 10.416, 20.79], [2.819, 9.33, 22.573], [4.492, 6.294, 18.828], [9.795, 4.261, 20.502], [0.777, 2.986, 20.023], [6.191, 4.965, 18.697], [1.068, 5.489, 23.068], [9.819, 8.077, 24.154], [1.069, 4.115, 24.54], [1.068, 1.673, 24.586], [6.122, 7.414, 19.455], [2.819, 8.078, 24.16], [2.818, 1.356, 22.768], [5.924, 2.272, 19.843], [4.595, 1.057, 18.904], [9.819, 2.822, 24.167], [6.318, 2.822, 24.165], [9.925, 5.494, 18.854], [1.306, 1.184, 19.137], [8.067, 4.115, 24.542], [5.214, 7.079, 13.883], [2.817, 4.08, 22.584], [3.122, 2.173, 19.805], [1.13, 5.301, 20.961], [4.567, 0.24, 23.053], [1.064, 6.928, 24.589], [6.318, 1.356, 22.771], [9.632, 8.809, 17.092], [2.67, 3.945, 20.497], [8.068, 1.673, 24.588], [6.265, 9.238, 20.389], [0.844, 0.256, 20.878], [2.41, 4.56, 15.638], [8.8, 8.142, 19.054], [1.067, 9.368, 24.526], [1.327, 6.724, 19.31], [8.068, 0.243, 23.054], [2.947, 0.02, 15.14], [5.442, 4.592, 15.404], [7.975, 6.293, 18.491], [2.818, 2.822, 24.163], [0.231, 4.289, 16.591], [6.099, 3.842, 17.056], [5.076, 1.691, 13.47], [4.363, 6.64, 16.875], [3.918, 4.825, 13.072], [8.871, 3.884, 14.499], [3.487, 2.297, 14.979], [1.833, 9.443, 13.5], [2.619, 7.477, 14.661], [7.376, 5.779, 14.83], [2.851, 8.736, 16.796], [8.305, 7.287, 16.662], [10.445, 0.892, 15.912], [8.737, 0.032, 16.532], [3.116, 7.683, 19.161], [0.466, 9.467, 15.63], [8.028, 5.438, 20.832], [10.328, 10.202, 18.623], [7.992, 1.194, 18.454]]}, "structure_after_r2SCAN": {"cell_angstrom": [10.5, 10.5, 30.0], "elements": "O O Si O Si O O O O O Si Si O O O O O O O Si O O Si O O O O O Si O O O O Si O Si O Si O O Si O O O Si O O O Si O Si Si Si Si Si O O O O O O O O O Si Si Si Si O Si O Si Hf O O O Hf Hf O O O O O O Hf Hf O O O O O O O O O O O O O O O Hf Hf O O Hf Hf O O Hf Hf O O O Hf O O Hf Hf Hf O Hf O O O O O Hf O O Hf Hf O Hf O O O O Hf Hf O O Hf Hf Ac Mg O O O O Ac Ac O Ac Ac O Mg O O O O O Ac", "tags": "0001001101111000001110110011010100000101011001001011111111001111100000001122122121212221211112212222221121111222212211221121211222112111121211121111111111111111111", "positions_angstrom": [[3.497, 2.172, 6.506], [4.709, 10.22, 8.833], [0.591, 2.062, 8.867], [7.455, 2.586, 9.656], [2.102, 1.363, 6.516], [1.678, 7.81, 5.408], [0.798, 2.033, 10.447], [3.113, 3.212, 10.965], [9.574, 1.588, 8.524], [8.63, 0.456, 10.712], [6.852, 4.044, 10.034], [9.433, 5.208, 11.598], [5.585, 4.104, 11.046], [1.025, 2.388, 5.85], [9.637, 4.157, 6.599], [4.038, 8.484, 6.06], [7.383, 0.137, 8.475], [5.687, 0.768, 6.666], [4.84, 7.777, 11.063], [4.011, 4.459, 11.43], [10.282, 5.959, 10.432], [10.448, 8.305, 9.141], [4.528, 0.997, 9.796], [8.026, 4.754, 10.943], [1.365, 6.654, 7.788], [8.922, 6.267, 8.219], [8.334, 7.721, 10.424], [2.346, 7.881, 10.074], [2.509, 8.99, 6.166], [9.234, 9.26, 12.503], [2.26, 10.498, 5.64], [3.06, 0.772, 10.425], [4.19, 7.248, 8.436], [8.236, 1.189, 9.343], [9.948, 6.637, 5.873], [6.011, 10.142, 7.807], [7.526, 5.428, 6.179], [3.808, 7.136, 10.001], [5.747, 3.474, 6.58], [7.676, 3.228, 19.667], [4.978, 2.168, 7.12], [9.066, 6.498, 12.635], [10.222, 4.002, 12.326], [4.911, 2.234, 8.763], [9.001, 5.64, 6.727], [6.949, 7.994, 12.633], [5.216, 6.1, 6.54], [1.629, 1.094, 8.064], [9.78, 2.983, 13.573], [0.963, 3.523, 8.227], [5.307, 8.134, 12.586], [9.487, 7.047, 9.49], [5.566, 0.621, 12.604], [2.222, 1.92, 11.232], [8.419, 7.902, 12.026], [3.6, 5.606, 10.36], [4.805, 9.661, 12.812], [0.322, 2.564, 14.735], [6.573, 4.87, 8.633], [2.074, 9.091, 7.718], [7.123, 0.281, 12.941], [5.592, 0.96, 10.999], [9.412, 1.47, 12.999], [1.974, 1.491, 12.723], [8.568, 0.298, 12.297], [6.244, 4.941, 7.026], [4.938, 7.596, 7.068], [1.471, 7.997, 8.714], [6.199, 8.6, 7.34], [1.042, 6.544, 6.189], [1.518, 5.007, 5.905], [0.704, 3.779, 6.625], [9.264, 9.503, 20.198], [-0.005, 8.069, 20.465], [5.63, 6.793, 22.538], [9.13, 4.27, 22.348], [5.837, 4.172, 20.264], [7.38, 5.677, 22.83], [7.376, 9.556, 24.284], [5.459, 10.326, 18.385], [5.63, 4.268, 22.347], [3.882, 5.188, 20.556], [2.13, 6.792, 22.54], [-0.361, 2.237, 17.368], [3.879, 5.678, 22.83], [0.378, 0.43, 22.816], [7.383, 7.118, 24.35], [7.357, 10.444, 20.518], [9.129, 1.549, 22.53], [0.214, 7.584, 17.314], [7.472, 4.821, 16.82], [4.81, 2.24, 17.109], [2.214, 0.525, 17.903], [3.877, 9.557, 24.288], [3.88, 7.117, 24.354], [2.015, 5.256, 18.594], [5.627, 9.521, 22.335], [3.878, 4.304, 24.3], [9.13, 6.795, 22.528], [3.878, 1.862, 24.345], [9.13, 9.524, 22.333], [5.63, 8.267, 23.921], [3.36, 5.953, 14.758], [4.063, 10.587, 20.557], [2.13, 9.518, 22.334], [3.882, 6.445, 18.66], [9.125, 4.415, 20.257], [0.139, 3.164, 19.841], [5.59, 5.154, 18.495], [0.379, 5.678, 22.829], [9.13, 8.265, 23.916], [0.38, 4.304, 24.301], [0.379, 1.861, 24.347], [5.51, 7.59, 19.244], [2.13, 8.267, 23.921], [2.129, 1.544, 22.529], [5.224, 2.454, 19.732], [3.971, 1.24, 18.74], [9.13, 3.011, 23.928], [5.629, 3.01, 23.927], [9.295, 5.685, 18.66], [0.666, 1.361, 18.922], [7.378, 4.303, 24.303], [4.932, 7.125, 13.751], [2.128, 4.268, 22.345], [2.466, 2.375, 19.564], [0.459, 5.493, 20.739], [3.878, 0.428, 22.815], [0.375, 7.116, 24.351], [5.629, 1.545, 22.532], [9.127, 8.928, 16.84], [1.997, 4.131, 20.262], [7.379, 1.862, 24.349], [5.61, 9.417, 20.144], [0.151, 0.456, 20.662], [1.987, 4.704, 15.433], [8.188, 8.318, 18.774], [0.378, 9.556, 24.287], [0.71, 6.917, 19.13], [7.379, 0.431, 22.815], [2.695, 0.065, 14.968], [4.986, 4.7, 15.25], [7.393, 6.475, 18.208], [2.129, 3.01, 23.925], [-0.181, 4.477, 16.456], [5.582, 4.024, 16.91], [4.989, 1.792, 13.454], [3.808, 6.753, 16.709], [3.644, 4.824, 12.934], [8.658, 3.862, 14.332], [3.191, 2.401, 14.842], [1.541, 9.584, 13.307], [2.251, 7.608, 14.412], [6.992, 5.735, 14.584], [2.321, 8.893, 16.63], [7.808, 7.384, 16.393], [10.0, 1.006, 15.779], [8.233, 0.13, 16.255], [2.517, 7.832, 19.029], [0.066, 9.617, 15.471], [7.39, 5.597, 20.656], [9.808, 10.289, 18.368], [7.316, 1.378, 18.056]]}, "run_times": ["melt and quench of 2 cells with the learned potential PET-MAD, 64 runs (163 atoms): 2,132 to 4,833 s each on 4 vCPUs (AMD EPYC, Intel Xeon).", "r²SCAN relaxation, 127 runs (163 atoms): 269 to 2,180 s each on 16 vCPUs (AMD EPYC, Intel Xeon).", "HSE06 single point, 4 runs (163 atoms): 701 to 1,604 s each on 16 vCPUs (AMD EPYC, Intel Xeon)."]}